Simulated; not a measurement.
{"formula": "Zr2Mn3Ni4", "space_group": "C2/m", "property": "altermagnetism and spin splitting", "method": {"name": "r²SCAN", "program": "dft", "known_error": "Its classing of a given order agreed with a second analysis for all 137 antiferromagnets in our tests, so it is as sure as the calculated order and structure."}, "notes": ["The remaining notes are on the crystal's structure and ground state.", "A non-collinear magnetic order, of which none was calculated, may be lower.", "r²SCAN can give a metal moments that are too large, or that the real one lacks, and can choose the wrong order.", "r²SCAN's large moments on Mn made several metals' volumes over 5% too large in our tests."], "caution": "The crystal's structure or ground state is in some doubt; see the notes after the results.", "structure": {"cell": {"a": 4.798, "b": 8.566, "c": 6.395, "beta": 108.03}, "sites": [["Zr", "4i", 0.3728, 0, 0.7123], ["Mn", "2a", 0, 0, 0], ["Mn", "4e", 0.25, 0.25, 0], ["Ni", "8j", 0.137, 0.1673, 0.3425]], "relaxed_in": "r²SCAN", "starting_structure": "a calculated one, made by putting other elements into a structure from the Materials Project or the Crystallography Open Database and relaxing it with the learned potential PET-OMat"}, "values": {"is_altermagnet": false, "largest_spin_moment_within_a_sphere_μB": 3.11}, "ground_state": {"method": "r²SCAN", "program": "dft", "energy_above_hull_meV_per_atom": 71, "magnetic_order": "antiferromagnetic", "kind_of_order_is_decided_in_this_method": false}, "notes_on_the_results": {"notes": ["In the calculated order, spins are opposed in all of the Mn2–Mn2 pairs at 2.40 Å and in half of the Mn1–Mn2 pairs at 2.45 Å. An element's sites are numbered as they come in the structure. The real crystal's pattern can be another.", "It isn't an altermagnet, since a translation takes one spin's atoms to the other's, which makes the two spins' bands the same at every k-point. None of the orders that were searched is one.", "The remaining notes are on the crystal's structure and ground state.", "The magnetic order is undecided, since the lowest states are too close to rank with confidence.", "In its magnetic order, a distortion shifts atoms by up to 0.09 Å, which is averaged out in the structure that is given."]}}